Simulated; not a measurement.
{"formula": "BiInSn2S5", "space_group": "Cmc2_1", "property": "Mössbauer parameters", "of": {"nucleus": "119Sn"}, "method": {"name": "r²SCAN+rVV10", "program": "dft", "known_error": "In our tests its isomer shifts missed 27 measured ones by 0.12 mm/s on average, and its splittings were typically a quarter off, and too large for tin(II)."}, "notes": ["The parameters are for atoms at rest. Velocities are for the γ ray of 23.87 keV. The splitting has the sign of eQVzz, for the excited level's tabulated quadrupole moment Q of −132 mb (Stone, IAEA, INDC(NDS)-0833, 2021). A site's number counts its element's sites in the structure's order.", "The isomer shift is against CaSnO₃ or SnO₂, from the density at the nucleus by a straight line that is fitted to the measured shifts of 27 sites. How well it ranks similar crystals hasn't been tested.", "Spin–orbit coupling is left out, which can move the gradients at and beside Bi, In and Sn. In our tests it moved some heavy elements' by next to nothing, and Bi's in Bi₂Se₃ by over half.", "The remaining notes are on the crystal's structure and ground state.", "Without spin–orbit coupling, the gap in r²SCAN+rVV10 of a compound of Pb, Bi or Po can be far wider than the real one, as it is in PbTe and Bi₂Te₃.", "With spin–orbit coupling a gap in r²SCAN+rVV10 is usually too narrow, so it needn't be nearer the real one than the gap without."], "values": {"sites": {"Sn1": {"isomer_shift_mm_per_s": 3.73, "quadrupole_splitting_mm_per_s": -1.19, "Vzz_1e21_V_per_m2": 14.1, "asymmetry": 0.32, "Vzz_axis": "at 90° to its shortest bond (to S)"}, "Sn2": {"isomer_shift_mm_per_s": 3.55, "quadrupole_splitting_mm_per_s": 0.94, "Vzz_1e21_V_per_m2": -10.9, "asymmetry": 0.51, "Vzz_axis": "at 55° to its shortest bond (to S)"}}, "mean_isomer_shift_mm_per_s": 3.64}, "structure": {"cell": {"a": 3.944, "b": 17.639, "c": 12.888}, "sites": [["Bi", "4a", 0, 0.2023, 0], ["In", "4a", 0, 0.4598, 0.4087], ["Sn", "4a", 0, 0.1331, 0.292], ["Sn", "4a", 0, 0.1327, 0.646], ["S", "4a", 0, 0.0361, 0.0248], ["S", "4a", 0, 0.2875, 0.6574], ["S", "4a", 0, 0.3219, 0.3503], ["S", "4a", 0, 0.3567, 0.0042], ["S", "4a", 0, 0.4682, 0.749]], "relaxed_in": "r²SCAN+rVV10", "starting_structure": "a calculated one from the Alexandria database"}, "ground_state": {"method": "r²SCAN+rVV10", "program": "dft", "energy_above_hull_meV_per_atom": 62, "magnetic_order": "none"}, "notes_on_the_results": {"notes": ["By Löwdin's projections, Sn1's valence shell holds 1.89 s and 1.59 p electrons, of which the p orbital along the axis of Vzz holds 0.46 electrons, and the two across it 0.57 each on average; Sn2's valence shell holds 1.85 s and 1.65 p electrons, of which the p orbital along the axis of Vzz holds 0.65 electrons, and the two across it 0.50 each on average. These counts move charge from anions to cations, so they compare only between sites with like neighbours, and to about 0.03 electron. In our tests an imbalance of under 0.2 electron followed the gradient poorly. In a few test crystals an s electron was worth about +3.6 mm/s of shift, and a p electron −0.4."]}, "run_times": {"this_property": ["r²SCAN+rVV10 single point with electric field gradients (18 atoms, 120 k-points): 18 s on 16 vCPUs (AMD EPYC).", "r²SCAN+rVV10 single point (18 atoms, 120 k-points): 27 s on 16 vCPUs (AMD EPYC).", "Together these used 12 vCPU-minutes."]}}